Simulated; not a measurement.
{"formula": "Ir2InB2", "space_group": "I4/mmm", "property": "Mössbauer parameters", "of": {"nucleus": "193Ir"}, "method": {"name": "r²SCAN", "program": "dft", "known_error": "These runs use's own PAW data, which differ from the ground state's."}, "notes": ["Spin–orbit coupling is left out, which can move the gradients at and beside Ir and In. In our tests it moved some heavy elements' by next to nothing, and Bi's in Bi₂Se₃ by over half."], "values": {"sites": {"Ir": {"isomer_shift_mm_per_s": -0.15, "quadrupole_splitting_mm_per_s": -0.77, "Vzz_1e21_V_per_m2": -4.98, "asymmetry": 0, "Vzz_axis": "along c"}}}, "structure": {"cell": {"a": 2.945, "c": 14.547}, "sites": [["Ir", "4e", 0, 0, 0.3563], ["In", "2a", 0, 0, 0], ["B", "4d", 0, 0.5, 0.25]], "relaxed_in": "r²SCAN", "starting_structure": "a calculated one, made by putting other elements into a structure from the Materials Project or the Crystallography Open Database and relaxing it with the learned potential PET-OMat"}, "ground_state": {"method": "r²SCAN", "program": "dft", "energy_above_hull_meV_per_atom": 13, "magnetic_order": "none"}, "notes_on_the_results": {"notes": ["The parameters are for atoms at rest. Velocities are for the γ ray of 73 keV. The splitting has the sign of eQVzz, for the ground level's tabulated quadrupole moment Q of +751 mb (Stone, IAEA, INDC(NDS)-0833, 2021).", "By Löwdin's projections in the DFT code, Ir's d orbitals hold 7.89 electrons, and dxy + dx²−y² − (dxz + dyz)/2 − dz² is +0.13, with z along the axis of Vzz. These counts move charge from anions to cations, so they compare only between sites with like neighbours, and to about 0.03 electron. A positive imbalance makes Vzz more positive, but uneven p orbitals, which aren't counted, often outweigh it.", "The isomer shift is against Ir metal, from the density at the nucleus by a straight line that is fitted to the measured shifts of 7 sites. So few sites make the known error itself unsure, and five of them are complex ions, which we calculated in salts of our own choice."]}, "run_times": {"this_property": ["r²SCAN single point with electric field gradients (5 atoms, 6,400 k-points): 59 s on 4 vCPUs (Intel Xeon).", "r²SCAN single point with electric field gradients on a coarser k-mesh as a check (5 atoms, 2,700 k-points): 7 s on 4 vCPUs (AMD EPYC).", "r²SCAN single point (5 atoms, 1,600 k-points): 9 s on 4 vCPUs (AMD EPYC).", "Together these used 5.0 vCPU-minutes."]}}